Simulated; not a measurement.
{"formula": "K2MgNp2Se6", "space_group": "C2/m", "property": "Bader charges", "method": {"name": "r²SCAN+rVV10, with Bader's analysis of the density", "program": "our DFT code", "known_error": "In our tests on over 100 crystals, our DFT code's and VASP's mean charges of an element differed by 0.01 e in the median, and by about 0.3 e at most, in perchlorates, where our DFT code's match a calculation with all the electrons."}, "notes": ["A Bader charge is not an oxidation state: in a salt it's usually smaller, and in an alloy it also counts how the atoms share the space.", "Our own script averages the atoms' charges, and gives any maximum of the density on a bond between two like atoms of a non-metal or metalloid to those atoms.", "The values leave out spin–orbit coupling.", "The remaining notes are on the crystal's structure and ground state.", "A partly filled 5f shell has several states in r²SCAN, and a calculation can end in one that is up to 0.1 eV per atom above the lowest, with another gap and another ranking of the magnetic orders.", "The ground state's moments on neptunium are the spins alone, without the orbital moments that spin–orbit coupling brings. The real moments on neptunium, and their order, may be quite different, or they may vanish.", "r²SCAN puts the filled 5f levels of neptunium too high and the empty ones too low, so the real gap may be much wider than r²SCAN's.", "With spin–orbit coupling a gap in r²SCAN+rVV10 is usually too narrow, so it needn't be nearer the real one than the gap without.", "r²SCAN+rVV10 can choose the wrong magnetic order, or give one to a crystal that really has none."], "structure": {"cell": {"a": 7.094, "b": 12.276, "c": 8.028, "beta": 106.93}, "sites": [["K", "4g", 0, 0.1655, 0], ["Mg", "2c", 0, 0, 0.5], ["Np", "4h", 0, 0.3337, 0.5], ["Se", "4i", 0.2622, 0, 0.3005], ["Se", "8j", 0.2324, 0.166, 0.7013]], "relaxed_in": "r²SCAN+rVV10", "starting_structure": "a calculated one from the Alexandria database"}, "values": {"mean_charges_e": {"K": 0.81, "Mg": 1.69, "Np": 1.92, "Se": -1.19}, "mean_basin_volumes_Å3": {"K": 22.3, "Mg": 6.5, "Np": 20.2, "Se": 39.1}}, "ground_state": {"method": "r²SCAN+rVV10", "program": "our DFT code", "energy_above_hull_meV_per_atom": 30, "magnetic_order": "antiferromagnetic"}, "notes_on_the_results": {"notes": ["The basins leave out 3% of the cell, where the density is under 0.001 electrons per bohr³."]}, "run_times": {"this_property": ["Our DFT code, r²SCAN+rVV10 single point with Bader charges (11 atoms, 108 k-points, spin-polarised): 3.0 min on 16 vCPUs (Intel Xeon)."]}}